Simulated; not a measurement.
{"formula": "VCoAl2", "space_group": "P4/mmm", "property": "orbital make-up of the electronic states", "method": {"name": "r²SCAN, with Löwdin's projections of the states", "program": "our DFT code", "known_error": "In our tests on 61 crystals, our DFT code and VASP agreed within 0.05 eV on a centre and 1 point on a share nine times in ten, but another choice of orbitals often changes a share by 10 to 60% of itself, and typically moves a centre by 0.1 eV, or by 0.3 for an early metal's d and 0.7 for a metal's p."}, "notes": ["Our DFT code projects the states on free atoms' orbitals, made orthogonal by Löwdin's method, and our own script averages over energy, so counts and shares are approximate.", "A shell's centre is the mean energy of the middle 80% of its filled states, over all its element's atoms, and its marks are the means around their 10% and 90% points. Its count includes its share of the bonds, so a formally empty shell has one too.", "Energies are from the Fermi level, and states are counted down to −12 eV, or −17 for V 3d and Al 3p. A shell may have gaps between its marks, so its centre is a mean and needn't be a level. Weight in a distant band can pull a mark far out, and the centre too.", "Densities of states are of both spins, and are converged to about 5%, except beside narrow peaks and in dips. Those at the Fermi level are averaged over about 0.1 eV, so beside a steep edge they take in its tail.", "The rest of the states lies in shells that aren't named, such as most elements' outer s, or in no orbital, as between the atoms. Most metals' empty p shells aren't projected on, so their neighbours' counts and shares take in part of that weight.", "The remaining notes are on the crystal's structure and ground state.", "r²SCAN puts the magnetic metals Cr, Fe and Co too low in energy beside many of their compounds, so one that has been made can seem unstable, most of all where that element is among its competing phases."], "caution": "The crystal's structure or ground state is in some doubt; see the notes after the results.", "values": {"filled_shells": {"V 3d": {"electrons_per_atom": 4.0, "centre_eV": -1.6, "lower_mark_eV": -3.9, "upper_mark_eV": -0.4}, "Co 3d": {"electrons_per_atom": 8.1, "centre_eV": -2.03, "lower_mark_eV": -4.0, "upper_mark_eV": -0.9}, "Al 3p": {"electrons_per_atom": 2.3, "centre_eV": -3.98, "lower_mark_eV": -7.8, "upper_mark_eV": -1.4}}, "states_at_the_fermi_level_per_eV_per_atom": 0.39, "mean_states_per_eV_per_atom_in_ranges_from_the_fermi_level": {"−1.5 to 0 eV": 1.01, "−0.3 to 0 eV": 0.41, "0 to 0.3 eV": 0.43, "0 to 1.5 eV": 0.8}, "shares_at_the_fermi_level_percent": {"V 3d": 53, "Co 3d": 27, "Al 3p": 13, "the rest": 6}, "states_at_the_fermi_level_per_eV_per_atom_of_its_element": {"V 3d": 0.83, "Co 3d": 0.42, "Al 3p": 0.099}}, "structure": {"cell": {"a": 2.771, "c": 6.628}, "sites": [["V", "1a", 0, 0, 0], ["Co", "1b", 0, 0, 0.5], ["Al", "2h", 0.5, 0.5, 0.2833]], "relaxed_in": "r²SCAN", "starting_structure": "a calculated one from the Alexandria database"}, "ground_state": {"method": "r²SCAN", "program": "our DFT code", "energy_above_hull_meV_per_atom": 53, "magnetic_order": "antiferromagnetic"}, "repeats": [{"of": "the analysis of the shells", "report": ["Our own script projected VASP's r²SCAN states of our DFT code's structure on free atoms' orbitals, made orthogonal by Löwdin's method, so counts and shares are approximate.", "Filled states per atom, of the shells that this analysis covers, with their centre, and in brackets their mean energies around the 10% and the 90% mark: V 3d, 4.0 electrons at −1.60 eV (−3.86 to −0.43); Co 3d, 8.1 electrons at −2.04 eV (−4.04 to −0.91); Al 3p, 2.3 electrons at −4.02 eV (−7.87 to −1.38).", "Energies are from the Fermi level, and states are counted down to −12 eV, or −17 for V 3d and Al 3p. A shell may have gaps between its marks, and a little weight in a distant band can pull either one far out."]}, {"of": "the analysis of the Fermi level", "report": ["Our own script projected VASP's r²SCAN states of our DFT code's structure on free atoms' orbitals, made orthogonal by Löwdin's method, so counts and shares are approximate.", "States at the Fermi level, per eV and per atom of each element: V 3d 0.826, Co 3d 0.416 and Al 3p 0.099. So the states there are 54% V 3d, 27% Co 3d, 13% Al 3p and 6% in other orbitals.", "All the states, of both spins, per eV and atom: 0.385 at the Fermi level. Below it they average 0.410 over 0.3 eV and 1.013 over 1.5 eV, and above it 0.431 and 0.798.", "Within 1.5 eV of the Fermi level, and averaged over about 0.1 eV, that density is highest (2.02) at −1.40 eV, and stays above half of that from −1.73 to −0.83 eV, which reaches beyond those 1.5 eV. It is lowest (0.38) at −0.10 eV."]}], "notes_on_the_results": {"notes": ["Within 1.5 eV of the Fermi level the density of states, per eV and atom and averaged over about 0.1 eV, is highest (2.03) at −1.45 eV. It stays above half of that from −1.73 to −0.83 eV, which reaches beyond those 1.5 eV. Within 1.5 eV of the Fermi level it is lowest (0.38) at −0.10 eV.", "The remaining notes are on the crystal's structure and ground state.", "DFT often gives a metal weak moments that the real one lacks, so this one's may not be real.", "In its magnetic order, a distortion strains the crystal by up to 0.3%, which is averaged out in the structure that is given."]}, "run_times": {"this_property": ["Our DFT code, r²SCAN single point with density of states (8 atoms, 637 k-points, 4,056-point k-mesh for the density of states, spin-polarised): 47 s on 16 vCPUs (AMD EPYC)."]}}